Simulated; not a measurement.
{"formula": "TiO2", "space_group": "P2_1/c", "property": "point defect", "of": {"defect": "Al on Ti's site"}, "method": {"name": "DD-RSH-CAM supercell at one k-point, with the atoms held where r²SCAN left them after a search in PBEsol, and corrected for its size", "program": "VASP 6.6.1, with our DFT code for the band gap and the permittivities, and pydefect 0.10.1 for the correction", "known_error": "Four deep acceptors' levels were 0.4 to 1.2 eV deeper than measured."}, "notes": ["Charges from +1 to −1 were calculated, in a supercell of 96 atoms whose images lie 10.1 Å apart. There, at one mean-value k-point, away from Γ, VASP relaxed nine defect structures with PBEsol, and then, with r²SCAN, the best at each charge that the defect held. A relaxation stops, often at its first step in the second functional, once it is predicted to gain under 4 meV more in the first or 8 meV in the second, and that gain is counted. One that runs out of steps may have up to 50 meV left. The size correction (after Kumagai and Oba) uses a static permittivity of 21 to 30 by axis.", "VASP then ran DD-RSH-CAM on four of the defect's structures and on the perfect cell, with the atoms held. Those are the states that were stable in r²SCAN or might become so, and the hybrid hasn't tested any other charge. The valence-band top is the perfect cell's highest level, moved by r²SCAN's step from its k-point to the true top, and the gap of 4.5 eV is DD-RSH-CAM's by our DFT code. DD-RSH-CAM's share of exact exchange falls from 100% at short range to 14% at long range, which is the inverse of the crystal's electronic permittivity, and is half way between at 0.3 Å. Where a band edge is made of d levels whose shell isn't full, DD-RSH-CAM's gap can be far too wide: by 1 to 3 eV in the monoxides from MnO to NiO (Liu et al., 2020, J. Phys.: Condens. Matter 32, 015502). In our tests it is 0.7 eV too wide in TiO₂, whose shell is empty, and in LiCoO₂, whose cobalt has no moment, it is 6.5 eV where HSE06 gives 4.2.", "This Al has no valence electron left to give once the defect's charge is −1, so at +1 the further holes are on the host's atoms. Only the nearest neighbours are listed, so longer bonds may be left out.", "The remaining notes are on the crystal's structure and ground state.", "The gap in r²SCAN is typically 20 to 30% too narrow, by our tests."], "caution": "Some of these results are doubtful; see the notes after them.", "structure": {"cell": {"a": 4.804, "b": 4.866, "c": 5.04, "beta": 99.87}, "sites": [["Ti", "4e", 0.223, 0.0545, 0.2855], ["O", "4e", 0.0537, 0.742, 0.5366], ["O", "4e", 0.4365, 0.1777, 0.6477]], "relaxed_in": "r²SCAN", "starting_structure": "a calculated one from the Materials Project"}, "values": {"host_band_gap_eV": 4.47, "stable_charges": [1, 0, -1], "transition_levels": [{"charges": "+1/0", "above_valence_band_eV": 0.67, "below_conduction_band_eV": 3.8}, {"charges": "0/-1", "above_valence_band_eV": 1.23, "below_conduction_band_eV": 3.24}]}, "ground_state": {"method": "r²SCAN", "program": "our DFT code", "energy_above_hull_meV_per_atom": 41, "magnetic_order": "none"}, "notes_on_the_results": {"notes": ["As the Fermi level rises through the gap, the defect's charge goes from +1 to 0, then −1. (+1/0) lies 0.67 eV above the valence-band top and 3.80 eV below the conduction-band bottom. (0/−1) lies 1.23 eV above the valence-band top and 3.24 eV below the conduction-band bottom.", "Counting from the valence-band top, the study from r²SCAN's energies, in HSE06's gap of 3.8 eV, has (+1/0) at 0.46 eV; (0/−1) at 0.53 eV. That puts (+1/0) 3.38 eV and (0/−1) 3.30 eV below HSE06's conduction-band bottom. That study's energy at a charge of 0 isn't plain r²SCAN's, whose self-interaction tends to spread a carrier. The trapped hole's energy is taken from its orbital, as calculated in the same structure without that carrier.", "At a charge of −1, it has 6 O at 1.85 to 2.03 Å, where Ti had 7 O at 1.86 to 2.22 Å (of which 1 O is now 2.58 Å away). At a charge of 0, with one unpaired electron and 61% of the atoms' spin on one O, it has 6 O at 1.84 to 2.00 Å, where Ti had 7 O at 1.86 to 2.22 Å (of which 1 O is now 2.67 Å away), and lies 0.3 Å off the site. At a charge of +1, it has 7 O at 1.86 to 2.21 Å, where Ti had 7 O at 1.86 to 2.22 Å, and lies 0.3 Å off the site, and two O have formed a bond of 1.51 Å.", "At a charge of +1, DD-RSH-CAM leaves a force of 1.1 eV/Å, net of any in the perfect cell, on an atom, so that state might gain up to some tenths of an eV by relaxing. With self-interaction taken out, the study in r²SCAN traps a hole 0.53 eV from the valence-band top, at a charge of 0. Methods can differ by half an eV or more on such a carrier, even on one structure.", "The remaining notes are on the crystal's structure and ground state.", "The crystal lies 41 meV per atom above another structure of this formula, a measured one (COD 7206075) in space group I4_1/amd.", "Another structure of this formula, a measured one (COD 9001681) in space group P4_2/mnm, lies 27 meV per atom below the crystal."]}, "run_times": {"this_property": ["Our DFT code, r²SCAN DFPT permittivity and Born charges with their ground state (12 atoms, 126 k-points, further k-points of its own for the field's response): 10 s on 16 vCPUs (AMD EPYC).", "Our DFT code, RPA@r²SCAN dielectric matrix at one q-point with its ground state (12 atoms, 4 k-points, 1,042 empty bands, 150 eV screening cutoff): 9 s on 16 vCPUs (AMD EPYC).", "Our DFT code, DD-RSH-CAM single point (12 atoms, 90 k-points): 45 s on 16 vCPUs (AMD EPYC).", "Our DFT code, DD-RSH-CAM's screened stand-in single point with band energies (12 atoms, 90 k-points, bands at 5 k-points): 84 s on 16 vCPUs (AMD EPYC).", "Our DFT code, r²SCAN single point (12 atoms, 90 k-points): 7 s on 4 vCPUs (AMD EPYC).", "Our DFT code, HSE06 single point with band energies (12 atoms, 90 k-points, bands at 5 k-points): 59 s on 16 vCPUs (AMD EPYC).", "Our DFT code, r²SCAN single point with band energies (12 atoms, 160 k-points, bands at 4 k-points): 10 s on 4 vCPUs (AMD EPYC).", "Our DFT code, r²SCAN DFPT Γ-point phonons, permittivity and Born charges with their ground state (12 atoms, 126 k-points, further k-points of its own for the field's response): 22 s on 16 vCPUs (AMD EPYC).", "pydefect, finite-size charge corrections, 20 runs: 2 to 4 s each on 4 vCPUs (AMD EPYC), summing to 52 s.", "Its runs, timed or not, include those on the perfect crystal, and the semilocal search for the defect's structures."]}}